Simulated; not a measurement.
{"formula": "Sc4Se3S", "space_group": "Cmmm", "property": "relaxed structure and formation energy", "method": {"name": "r²SCAN", "program": "dft", "known_error": "On compounds other than oxides and halides in our tests, it missed measured formation enthalpies by 0.06 eV per atom and volumes by 1.6% on average. Its competing phases and elements may have used any of our builds. Put on one zero, their energies agreed within 0.13 meV per atom in nine of ten, but about one magnetic run in fifty ended in another state."}, "notes": ["A learned potential took the relaxation's first steps, and DFT finished it. No distortion of lower symmetry was looked for, except any that an order of spins or orbitals brings, so the crystal may be unstable against one.", "The hull is built from a list of measured and predicted phases of these elements, in the same method. Most of those were relaxed by a learned potential and then loosely by DFT, which in a few left the potential's cell as it was.", "In our tests the cohesive energies of 22 transition metals missed by 0.4 eV per atom on average, and a compound carries its elements' errors in proportion.", "The states at the Fermi level are averaged over about 0.1 eV.", "A label such as Sc1 counts that element's sites, in the structure's order.", "The formation energy is relative to hcp Sc (ferromagnetic in r²SCAN, unlike the real metal; the moments lower that metal by about 40 meV per Sc atom), trigonal Se and orthorhombic S₈.", "Our list of phases has no other structure of this formula, so none was compared."], "values": {"formation_energy_eV_per_atom": -1.891, "energy_above_hull_meV_per_atom": 36, "cohesive_energy_eV_per_atom": 5.22, "band_gap_eV": 0.0, "states_at_fermi_level_per_eV_per_atom": 0.5, "unenhanced_sommerfeld_coefficient_mJ_per_K2_per_mol_of_atoms": 1.18, "density_g_per_cm3": 4.72, "volume_Å3_per_atom": 19.73, "magnetic_order": "none", "dimensions_of_bonding": 3, "is_polar": false, "nearest_neighbours_Å": {"Sc–S": 2.54, "Sc–Se": 2.71}, "neighbours": {"Sc1": "2 S at 2.57 Å, 4 Se (2 at 2.71 and 2 at 2.84 Å) and 5 Sc (1 at 3.45 and 4 at 3.61 Å) [ScS₂Se₄ octahedron, angles 84 to 96°]", "Sc2": "1 S at 2.54 Å, 5 Se (4 at 2.71 and 1 at 2.87 Å) and 4 Sc at 3.61 Å [ScSSe₅ octahedron, angles 87 to 93°]", "Se1": "6 Sc (4 at 2.84 and 2 at 2.87 Å)", "Se2": "6 Sc at 2.71 Å", "S": "6 Sc (2 at 2.54 and 4 at 2.57 Å)"}, "lowest_mixture_of_other_formulas": [{"formula": "ScSe", "space_group": "P6_3/mmc", "share_of_atoms": 0.5, "formation_energy_eV_per_atom": -1.836, "structure_is_by_analogy": true}, {"formula": "Sc2SeS", "space_group": "P6_3/mmc", "share_of_atoms": 0.5, "formation_energy_eV_per_atom": -2.017, "structure_is_by_analogy": true}], "energy_above_that_mixture_meV_per_atom": 36}, "structure": {"cell": {"a": 7.668, "b": 10.813, "c": 3.807}, "sites": [["Sc", "4g", 0.2251, 0, 0], ["Sc", "4j", 0, 0.2347, 0.5], ["Se", "2c", 0.5, 0, 0.5], ["Se", "4e", 0.25, 0.25, 0], ["S", "2d", 0, 0, 0.5]], "relaxed_in": "r²SCAN", "before_relaxation": {"source": "a calculated one from the Alexandria database", "space_group": "Cmmm", "cell": {"a": 7.698, "b": 10.857, "c": 3.809}, "sites": [["Sc", "4g", 0.2253, 0, 0], ["Sc", "4j", 0, 0.2346, 0.5], ["Se", "2c", 0.5, 0, 0.5], ["Se", "4e", 0.25, 0.25, 0], ["S", "2d", 0, 0, 0.5]]}}, "notes_on_the_results": {"notes": ["Through its 4 Se and 2 S, Sc1 shares edges with 12 Sc, and corners with 6 Sc (Sc–S/Se–Sc 180°). Through its 5 Se and 1 S, Sc2 shares edges with 12 Sc, and corners with 6 Sc (Sc–S/Se–Sc 180°).", "The ScSe in the mixture lies 33 meV per atom below a measured form, which is in space group Fm-3m (COD 1537916).", "The relaxed crystal is itself among the listed phases, one from Alexandria.", "No lower state came from starting with parallel or opposed spins."]}, "run_times": {"relaxation_and_ground_state": ["The learned potential PET-MAD, first guess at the structure, which DFT may not use (8 atoms): 13 s on 4 vCPUs (AMD EPYC).", "r²SCAN single point, 9 runs (8 atoms): from 8 s (54 k-points, spin-polarised) to 33 s (224 k-points, spin-polarised, light settings) on 4 vCPUs (AMD EPYC), summing to 2.2 min.", "r²SCAN single point, 3 runs (16 atoms, spin-polarised, light settings): from 8 s (112 k-points) to 12 s (5×5×5 k-mesh) on 16 vCPUs (AMD EPYC), summing to 29 s.", "r²SCAN relaxation (8 atoms, 240 k-points, 5 steps): 6 s on 16 vCPUs (AMD EPYC).", "r²SCAN single point with band energies (8 atoms, 250 k-points, bands at 246 k-points): 8 s on 16 vCPUs (AMD EPYC).", "Together these used 21 vCPU-minutes."]}}